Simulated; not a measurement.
{"formula": "Sc4ZnS2", "space_group": "Cmcm", "property": "optical response and colour of a metal", "method": {"name": "r²SCAN", "program": "dft", "known_error": "In our tests on 21 metals, its reflectance near 633 nm missed the measured one by 4 percentage points in the median, but by 19 to 28 in copper, TiN and AuAl₂, and in an earlier test by 38 in VN."}, "notes": ["The spectrum is that of independent particles, without local fields or spin–orbit coupling. The free electrons' damping isn't calculated, but taken as 0.1 eV. The transitions between bands are smeared by 0.1 eV, and their lifetimes, which would smooth peaks and dips, are left out.", "A reflectance is a flat surface's at normal incidence, and the colour is that of its mirror reflection in daylight. They and ε are means over polarisations. The film is free-standing and has that mean ε, and the sunlight is AM1.5G. The sphere is far smaller than the wavelength, and a value for a range is a mean over photon energy.", "The lowest plasmon is taken as the first energy at which ε₁ rises through zero with an ε₂ under 2, or under 5 if that zero is sharp. The strongest peak of energy loss can lie far higher. Over 8 eV ε₁ often grazes zero, so the plasmon can be many eV wide, and another zero could have counted. Its energy hasn't been tested against measurement."], "values": {"unscreened_plasma_energy_of_free_electrons_eV": 2.59, "least_unscreened_plasma_energy_over_polarisations_eV": 1.92, "polarisation_of_plasmon_and_onset": "along a", "lowest_plasmon_eV": 12.82, "interband_onset_eV": null, "reflectance_percent": {"450 nm": 38, "550 nm": 45, "633 nm": 49, "650 nm": 49}, "permittivity_at_633_nm": {"ε1": -0.99, "ε2": 14}, "interband_ε2": {"0.5 eV": 37, "0.75 eV": 37, "1 eV": 24, "1.25 eV": 19, "1.5 eV": 18, "2 eV": 13, "3 eV": 7.1, "5 eV": 6.5}, "plasmonic_quality_−ε1/ε2_at_633_nm": 0.07, "colour_CIELAB": {"L*": 73, "a*": 1, "b*": 9, "C*": 9}, "sunlight_absorbed_by_an_opaque_piece_percent": 50, "daylight_through_a_10_nm_film_percent": 38, "width_of_hyperbolic_range_eV": 0.0, "absorption_of_a_small_sphere_in_water_um2_per_um3": {"400 to 700 nm": 24, "700 to 1350 nm": 7.5}, "mean_interband_ε2_from_800_to_2500_nm": 27}, "structure": {"cell": {"a": 3.658, "b": 11.944, "c": 12.542}, "sites": [["Sc", "4a", 0, 0, 0], ["Sc", "4c", 0, 0.4351, 0.25], ["Sc", "8f", 0, 0.2701, 0.6218], ["Zn", "4c", 0, 0.1098, 0.25], ["S", "8f", 0, 0.364, 0.0589]], "relaxed_in": "r²SCAN", "starting_structure": "a calculated one from the Alexandria database"}, "ground_state": {"method": "r²SCAN", "program": "dft", "energy_above_hull_meV_per_atom": 8, "magnetic_order": "none"}, "notes_on_the_results": {"notes": ["The free electrons' plasma energy is 2.59 eV (3.4 along a, 2.3 along b and 1.9 along c). The plasmon is given for light polarised along a, where the crystal conducts best. That polarisation's ε₁ first rises through zero at 3.02 eV, but with an ε₂ of 6.4 that is too damped to count as a plasmon. The lowest zero that is sharp, or has little loss, is the plasmon at 12.82 eV.", "For light polarised along a, the ε₂ of the transitions between bands is already over 1 at 0.3 eV, the lowest energy that is looked at, so no onset is given. A clear window, in which it stays under 1 just above the plasmon, is looked for only where the plasmon lies under 5 eV.", "At 633 nm, depending on the polarisation, it reflects 50% along a, 47% along b and 51% along c, a contrast of 4 points.", "The absorption of a small sphere of it in water has no strong, clear peak between 0.5 and 5 eV, but rises to 56 μm² per μm³ by 5 eV. The sphere's plasmon needs ε₁ near −3.5 and a small ε₂.", "From 0.33 eV to 1.92 eV, ε₁ is negative for one polarisation and positive for another, and that is the widest of several such stretches. But to count as hyperbolic it has to be larger in size than ε₂ in both, and no such range is 0.05 eV wide. Within that stretch it comes nearest at 0.92 eV, where ε is −7.5 + 31i along a, −12 + 31i along b and 7.6 + 20i along c."]}, "run_times": {"this_property": ["r²SCAN single point with independent-particle optics (14 atoms, 240 k-points, 120-point k-mesh for the optics, 189 bands, k·p interpolation between the k-points): 2.2 min on 4 vCPUs (AMD EPYC)."]}}